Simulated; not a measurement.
{"formula": "Cs2TiBr6", "space_group": "Fm-3m", "property": "orbital make-up of the electronic states", "method": {"name": "r²SCAN+rVV10, with Löwdin's projections of the states", "program": "our DFT code", "known_error": "In our tests on 61 crystals, our DFT code and VASP agreed within 0.05 eV on a centre and 1 point on a share nine times in ten, but another choice of orbitals often changes a share by 10 to 60% of itself, and typically moves a centre by 0.1 eV, or by 0.3 for an early metal's d and 0.7 for a metal's p."}, "notes": ["Our DFT code projects the states on free atoms' orbitals, made orthogonal by Löwdin's method, and our own script averages over energy, so counts and shares are approximate.", "A shell's centre is the mean energy of the middle 80% of its filled states, over all its element's atoms, and its marks are the means around their 10% and 90% points. Its count includes its share of the bonds, so a formally empty shell has one too.", "Energies are from the valence-band top, and states are counted down to −17 eV. A shell may have gaps between its marks, so its centre is a mean and needn't be a level. Weight in a distant band can pull a mark far out, and the centre too.", "The shares of the highest filled and the lowest empty state are means over any states that are degenerate with them. Those within 0.3 eV can differ, since a flatter band nearby can outweigh that state.", "The rest of the states lies in shells that aren't named, such as most elements' outer s, or in no orbital, as between the atoms. Most metals' empty p shells aren't projected on, so their neighbours' counts and shares take in part of that weight.", "The empty d shell of Cs isn't projected on, so the other atoms' shares take in part of that weight.", "These states are calculated without spin–orbit coupling, which would split Br 4p and Cs 5p.", "The remaining notes are on the crystal's structure and ground state.", "The gap of a halide in r²SCAN+rVV10 is typically 25 to 35% too narrow, by our tests."], "structure": {"cell": {"a": 10.618}, "sites": [["Cs", "8c", 0.25, 0.25, 0.25], ["Ti", "4a", 0, 0, 0], ["Br", "24e", 0.2372, 0, 0]], "relaxed_in": "r²SCAN+rVV10", "starting_structure": "a calculated one, made by putting other elements into a structure from the Materials Project or the Crystallography Open Database and relaxing it with the learned potential PET-OMat"}, "values": {"filled_shells": {"Cs 5p": {"electrons_per_atom": 6.0, "centre_eV": -6.52, "lower_mark_eV": -6.6, "upper_mark_eV": -6.3}, "Ti 3d": {"electrons_per_atom": 2.5, "centre_eV": null, "lower_mark_eV": null, "upper_mark_eV": -2.0}, "Br 4p": {"electrons_per_atom": 5.5, "centre_eV": -1.46, "lower_mark_eV": -2.8, "upper_mark_eV": -0.3}}, "shares_within_0.3_eV_of_the_valence_band_top_percent": {"Br 4p": 99, "the rest": 1}, "shares_within_0.3_eV_of_the_conduction_band_bottom_percent": {"Ti 3d": 82, "Br 4p": 16, "the rest": 2}, "shares_of_the_highest_filled_state_percent": {"Br 4p": 100}, "shares_of_the_lowest_empty_state_percent": {"Ti 3d": 85, "Br 4p": 10, "the rest": 5}}, "ground_state": {"method": "r²SCAN+rVV10", "program": "our DFT code", "energy_above_hull_meV_per_atom": 0, "magnetic_order": "none"}, "notes_on_the_results": {"notes": ["Part of Ti 3d lies far down, among the s bands, which pull its lower mark down to −6.2 eV, and can pull its centre too, which comes out at −2.34 eV, so neither is given as a value.", "The highest energy at which Cs 5p holds most of the states is −6.43 eV, and the next band begins 2.60 eV above that."]}, "run_times": {"this_property": ["Our DFT code, r²SCAN+rVV10 single point with density of states (9 atoms, 4×4×4 k-mesh, 9×9×9 k-mesh for the density of states): 21 s on 16 vCPUs (Intel Xeon)."]}}